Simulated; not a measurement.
{"formula": "Nd3CuSiS7", "space_group": "P6_3", "property": "elastic stiffness", "method": {"name": "r²SCAN, from the stresses under strains of about 1% with the atoms relaxed, at 0 K", "program": "our DFT code", "known_error": "In our tests of r²SCAN on semiconductors and insulators without moments, the bulk modulus was typically 6% from the measured one (167 crystals), and the shear modulus 4%, mostly too high (57)."}, "notes": ["The constants are the independent ones, in Voigt's notation, with x along a and y in the plane of a and b.", "The first three moduli are a polycrystal's, as Hill's means of Reuss's and Voigt's bounds, and they give the sound speeds and the Debye temperature. The hydrostatic bulk modulus is a single crystal's, in the limit of zero pressure. The minimum conductivity is Cahill's estimate of what vibrations alone would carry in the same solid fully disordered, at high temperature, and isn't the crystal's.", "An elastically stable crystal can still have unstable vibrations.", "With 4f held in the core, any softening from those electrons' order or their response to a strain is left out. In our tests on 19 such crystals of trivalent lanthanides, eight of them elements, the bulk modulus was typically 4% from the measured one.", "The remaining notes are on the crystal's structure and ground state.", "Nd is calculated as trivalent, with its 4f electrons held in the core, so their moment and levels are left out. Its PAW file is pslibrary's, regenerated with an added f projector that was set by agreement with VASP.", "r²SCAN puts Cu's and Ag's filled d levels too high, so such a compound's gap is typically 0.6 to 1.1 eV too narrow, and can close."], "structure": {"cell": {"a": 10.19, "c": 5.782}, "sites": [["Nd", "6c", 0.1246, 0.357, 0], ["Cu", "2a", 0, 0, 0.4748], ["Si", "2b", "1/3", "2/3", 0.5871], ["S", "2b", "1/3", "2/3", 0.2238], ["S", "6c", 0.087, 0.2506, 0.4844], ["S", "6c", 0.113, 0.5881, 0.7292]], "relaxed_in": "r²SCAN", "starting_structure": "a calculated one from the Materials Project"}, "values": {"bulk_modulus_GPa": 71.7, "shear_modulus_GPa": 37.9, "young_modulus_GPa": 96.7, "poisson_ratio": 0.28, "elastically_stable": true, "elastic_constants_GPa": {"C11": 126, "C12": 41.8, "C13": 50.1, "C33": 109, "C44": 37.7}, "density_g_per_cm3": 4.78, "hydrostatic_bulk_modulus_GPa": 71.7, "bulk_modulus_bounds_GPa": [71.7, 71.7], "shear_modulus_bounds_GPa": [37.7, 38.2], "universal_anisotropy_index": 0.06, "bulk_over_shear_modulus": 1.89, "young_moduli_along_x_y_z_GPa": [99.8, 99.8, 79.2], "linear_compressibilities_along_x_y_z_per_TPa": [4.43, 4.43, 5.09], "longitudinal_sound_speed_km_per_s": 5.06, "transverse_sound_speed_km_per_s": 2.82, "mean_sound_speed_km_per_s": 3.13, "debye_temperature_K": 335, "minimum_lattice_thermal_conductivity_W_per_m_K": 0.77}, "measured": ["Measured: density 4.901 g/cm³ (hexagonal, X-ray density from lattice parameters)."], "ground_state": {"method": "r²SCAN", "program": "our DFT code", "energy_above_hull_meV_per_atom": 0, "magnetic_order_without_4f_moments": "none"}, "run_times": {"this_property": ["Our DFT code, r²SCAN relaxation in a fixed cell for the elastic constants, 5 runs (24 atoms, 45 k-points): from 26 s (3 steps) to 67 s (4 steps) on 16 vCPUs (AMD EPYC), summing to 3.5 min."]}}